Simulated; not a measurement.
{"formula": "K4PaU3O12", "space_group": "Im-3m", "property": "relaxed structure and formation energy", "method": {"name": "r²SCAN+U (U = 1 eV on uranium)", "program": "dft", "known_error": "On oxides and halides of Ce and uranium in our tests, it missed measured formation enthalpies by 0.04 eV per atom on average."}, "notes": ["A learned potential took the relaxation's first steps, and DFT finished it. No distortion of lower symmetry was looked for, except any that an order of spins or orbitals brings, so the crystal may be unstable against one.", "The values with spin–orbit coupling rest on a further run, with no atom moved and the spins started along c. All the others leave it out.", "The hull is built from a list of measured and predicted phases of these elements, in the same method. Most of those were relaxed by a learned potential and then loosely by DFT, which in a few left the potential's cell as it was.", "The energies of the metals with a U, and of O₂, F₂ and Cl₂, each have a shift that is fitted to measured formation enthalpies.", "A label such as O1 counts that element's sites, in the structure's order.", "Our list of phases has no other structure of this formula, so none was compared.", "Few compounds of Pa have been made, so a missing competing phase is likelier than usual.", "The moments on uranium are the spins alone, without the orbital moment, which opposes the spin and is usually as large or larger. The real moments on uranium, and their order, may be quite different, or they may vanish.", "Protactinium and uranium have no stable isotopes, so this crystal is radioactive.", "The formation energy isn't corrected for spin–orbit coupling.", "In our tests on UO₂, CeO₂ and CeF₃, the gap in r²SCAN+U was about 1 to 3 eV too narrow (against the measured gaps in Chen and Kaltsoyannis, J. Phys. Chem. C 126, 11426, 2022; Lukens et al., Chemical Science, 2023; and Itoh et al., Journal of Luminescence, 2009).", "With spin–orbit coupling a gap in r²SCAN+U is usually too narrow, so it needn't be nearer the real one than the gap without.", "r²SCAN+U can choose the wrong magnetic order, or give one to a crystal that really has none."], "caution": "Some of these results are doubtful; see the notes after them.", "values": {"formation_energy_eV_per_atom": -3.247, "energy_above_hull_meV_per_atom": 0, "band_gap_eV": 2.51, "density_g_per_cm3": 6.66, "volume_Å3_per_atom": 16.13, "magnetic_order": "antiferromagnetic", "kind_of_order_is_decided_in_this_method": true, "net_moment_μB_per_formula_unit": 0.0, "band_gap_with_spin_orbit_eV": 2.07, "dimensions_of_bonding": 3, "is_polar": false, "nearest_neighbours_Å": {"U–O": 2.15, "Pa–O": 2.17, "K–O": 3.05}, "neighbours": {"K": "12 O at 3.05 Å [KO₁₂ cuboctahedron]", "Pa": "6 O at 2.17 Å [PaO₆ octahedron]", "U": "6 O (2 at 2.15 and 4 at 2.16 Å) [UO₆ octahedron]", "O1": "2 U at 2.16 Å (180° apart) and 4 K at 3.05 Å", "O2": "1 U at 2.15 Å, 1 Pa at 2.17 Å and 4 K at 3.05 Å"}, "shortest_distances_of_other_pairs_Å": {"K–Pa": 3.74, "K–U": 3.74}, "lowest_mixture_of_other_formulas": [{"formula": "KUO3", "space_group": "Pm-3m", "share_of_atoms": 0.75, "formation_energy_eV_per_atom": -3.177, "structure_is_from": "the Materials Project"}, {"formula": "KPaO3", "space_group": "Pm-3m", "share_of_atoms": 0.25, "formation_energy_eV_per_atom": -3.456, "structure_is_from": "the Materials Project"}], "energy_above_that_mixture_meV_per_atom": 0}, "structure": {"cell": {"a": 8.64}, "sites": [["K", "8c", 0.25, 0.25, 0.25], ["Pa", "2a", 0, 0, 0], ["U", "6b", 0, 0.5, 0.5], ["O", "12d", 0.25, 0, 0.5], ["O", "12e", 0.2513, 0, 0]], "relaxed_in": "r²SCAN+U (U = 1 eV on uranium)", "before_relaxation": {"source": "a calculated one from the Alexandria database", "space_group": "Im-3m", "cell": {"a": 8.688}, "sites": [["K", "8c", 0.25, 0.25, 0.25], ["Pa", "2a", 0, 0, 0], ["U", "6b", 0, 0.5, 0.5], ["O", "12d", 0.25, 0, 0.5], ["O", "12e", 0.2514, 0, 0]]}}, "notes_on_the_results": {"notes": ["Through its 6 O, Pa shares corners with 6 U. Through its 6 O, U shares corners with 2 Pa and 4 U (U–O–U 180°). That count leaves out K.", "The formation energy is relative to bcc K, tetragonal Pa, uranium's fitted energy and O₂'s fitted energy.", "Occupations of the f shells' natural orbitals, out of 1 for each spin, with U = 1 eV on uranium: U, majority 1.00, 0.23 × 3, 0.08 × 3 and minority 0.17, 0.16 × 2, 0.08 × 3, 0.00. These 5f orbitals are found without spin–orbit coupling, which would mix them, so the real states are combinations of them.", "The electrons with a U may settle in several states, and this is the lowest that a search found in this cell.", "Whether the band gap is direct is left open, since the calculated cell, of 40 atoms, is nearly 8 copies of a smaller one, whose bands it folds together.", "Its band edges weren't searched for again with spin–orbit coupling, so its gap with that may be too wide."]}, "run_times": {"relaxation_and_ground_state": ["The learned potential PET-OMat, first guess at the structure, which DFT may not use (20 atoms): 9 s on 4 vCPUs (AMD EPYC).", "r²SCAN+U single point, 12 runs: from 10 s (20 atoms, 3×3×3 k-mesh, light settings) to 62 s (20 atoms, 108 k-points, spin-polarised) on 4 vCPUs, summing to 6.9 min.", "r²SCAN+U single point (40 atoms, 54 k-points, spin-polarised): 19 s on 16 vCPUs (AMD EPYC).", "r²SCAN+U search for the lowest filling of the orbitals, 2 runs (spin-polarised, light settings): 12 s (40 atoms, 4 k-points) and 1.9 min (20 atoms, 2×2×2 k-mesh) on 4 vCPUs.", "r²SCAN+U relaxation (20 atoms, 3×3×3 k-mesh, spin-polarised, 5 steps): 70 s on 4 vCPUs (Intel Xeon).", "r²SCAN+U single point with band energies, 3 runs (40 atoms, spin-polarised): from 16 s (3×3×3 k-mesh, bands at 7 k-points) to 63 s (54 k-points, bands at 17 k-points) on 16 vCPUs, summing to 2.2 min.", "r²SCAN+U+SOC single point with band energies (40 atoms, 3×3×3 k-mesh, bands at 7 k-points): 7.5 min on 16 vCPUs (Intel Xeon).", "Together these used 3.4 vCPU-hours."]}}